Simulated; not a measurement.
{"formula": "RbSr4(BO3)3", "space_group": "Ama2", "property": "relaxed structure and formation energy", "method": {"name": "r²SCAN", "program": "dft", "known_error": "On oxides and halides in our tests, it missed measured formation enthalpies by 0.07 eV per atom and volumes by 1% on average. Its competing phases and elements may have used any of our builds. Put on one zero, their energies agreed within 0.13 meV per atom in nine of ten, but about one magnetic run in fifty ended in another state."}, "notes": ["A learned potential took the relaxation's first steps, and DFT finished it. No distortion of lower symmetry was looked for, except any that an order of spins or orbitals brings, so the crystal may be unstable against one.", "The hull is built from a list of measured and predicted phases of these elements, in the same method. Most of those were relaxed by a learned potential and then loosely by DFT, which in a few left the potential's cell as it was.", "A label such as Sr1 counts that element's sites, in the structure's order.", "The formation energy is relative to bcc Rb, fcc Sr (ferromagnetic in r²SCAN, unlike the real metal; the moments lower that metal by about 8 meV per Sr atom), α-rhombohedral B and O₂ molecules.", "Our list of phases has no other structure of this formula, so none was compared.", "The gap in r²SCAN is typically 20 to 30% too narrow, by our tests."], "structure": {"cell": {"a": 11.034, "b": 12.09, "c": 6.912}, "sites": [["Rb", "4b", 0.25, 0.0832, -0.0013], ["Sr", "4a", 0, 0, 0.4664], ["Sr", "4b", 0.25, 0.353, 0.2449], ["Sr", "8c", 0.0297, 0.2855, 0.6132], ["B", "4a", 0, 0, 0.8976], ["B", "4b", 0.25, 0.1248, 0.4373], ["B", "4b", 0.25, 0.3297, 0.8254], ["O", "4a", 0, 0, 0.0962], ["O", "4b", 0.25, 0.0421, 0.5715], ["O", "4b", 0.25, 0.3505, 0.6303], ["O", "8c", 0.0254, 0.4031, 0.2977], ["O", "8c", 0.1416, 0.1677, 0.3619], ["O", "8c", 0.1416, 0.3143, 0.9259]], "relaxed_in": "r²SCAN", "before_relaxation": {"source": "a calculated one from the Materials Cloud three-dimensional crystals database, as copied in the data set Massive Atomic Diversity", "space_group": "Ama2", "cell": {"a": 10.979, "b": 12.013, "c": 6.867}, "sites": [["Rb", "4b", 0.25, 0.0826, 0], ["Sr", "4a", 0, 0, 0.4672], ["Sr", "4b", 0.25, 0.3523, 0.2445], ["Sr", "8c", 0.0298, 0.2856, 0.6132], ["B", "4a", 0, 0, 0.8977], ["B", "4b", 0.25, 0.1244, 0.438], ["B", "4b", 0.25, 0.3295, 0.825], ["O", "4a", 0, 0, 0.0983], ["O", "4b", 0.25, 0.0407, 0.5734], ["O", "4b", 0.25, 0.3504, 0.6279], ["O", "8c", 0.0257, 0.4022, 0.2968], ["O", "8c", 0.1408, 0.1675, 0.3616], ["O", "8c", 0.1408, 0.3138, 0.9264]]}}, "values": {"formation_energy_eV_per_atom": -2.987, "energy_above_hull_meV_per_atom": 0, "cohesive_energy_eV_per_atom": 6.05, "band_gap_eV": 5.09, "gap_is_direct": false, "least_direct_gap_eV": 5.1, "density_g_per_cm3": 4.41, "volume_Å3_per_atom": 13.56, "magnetic_order": "none", "dimensions_of_bonding": 3, "is_polar": true, "nearest_neighbours_Å": {"B–O": 1.36, "Sr–O": 2.51, "Rb–O": 2.96}, "neighbours": {"Rb": "10 O at 2.96 to 3.35 Å [2 more O at 3.58 Å]", "Sr1": "9 O at 2.56 to 2.90 Å", "Sr2 and Sr3": "8 O at 2.51 to 2.68 Å", "B1, B2 and B3": "3 O at 1.36 to 1.40 Å", "O1": "1 B at 1.37 Å, 3 Sr (1 at 2.56 and 2 at 2.62 Å) and 2 Rb at 3.01 Å", "O2": "1 B at 1.36 Å, 3 Sr (1 at 2.58 and 2 at 2.90 Å) and 1 Rb at 2.99 Å", "O3": "1 B at 1.37 Å, 3 Sr (2 at 2.56 and 1 at 2.66 Å) and 1 Rb at 2.96 Å", "O4 and O6": "1 B at 1.39 to 1.40 Å, 4 Sr at 2.51 to 2.75 Å and 1 Rb at 3.08 to 3.35 Å", "O5": "1 B at 1.40 Å, 4 Sr at 2.56 to 2.67 Å and 1 Rb at 2.96 Å"}, "shortest_distances_of_other_pairs_Å": {"Sr–B": 2.89, "Rb–B": 3.02, "Rb–Sr": 3.29, "Sr–Sr": 3.58}, "lowest_mixture_of_other_formulas": [{"formula": "Sr3(BO3)2", "space_group": "R-3c", "share_of_atoms": 0.647, "formation_energy_eV_per_atom": -3.097, "structure_is_from": "the Materials Project"}, {"formula": "RbSrBO3", "space_group": "P6_3/mmc", "share_of_atoms": 0.353, "formation_energy_eV_per_atom": -2.691, "structure_is_from": "Alexandria"}], "energy_above_that_mixture_meV_per_atom": -34}, "notes_on_the_results": {"notes": ["Through its 9 O, Sr1 shares faces with 6 Sr, edges with 3 B, and corners with 6 Sr and 3 B. Through their 8 O, Sr2 and Sr3 each share faces with 6 Sr, edges with 2 B, and corners with 4 Sr and 4 B. Through its 3 O, each B shares edges with 3 Sr, and corners with 5 Sr. That count leaves out Rb.", "The relaxed crystal is itself among the listed phases, one built by analogy with a form of KSr₄B₃O₉.", "No moments survive from a start with parallel spins.", "The band gap is indirect, from the zone-boundary point k = (0, 1, 0) to Γ. The least direct gap lies at Γ. Here k is in the reciprocal axes of the conventional cell."]}, "run_times": {"relaxation_and_ground_state": ["The learned potential PET-MAD, first guess at the structure, which DFT may not use (34 atoms): 13 s on 4 vCPUs (Intel Xeon).", "r²SCAN single point (34 atoms, 24 k-points, spin-polarised): 57 s on 4 vCPUs (AMD EPYC).", "r²SCAN single point (34 atoms, 108 k-points): 21 s on 16 vCPUs (AMD EPYC).", "r²SCAN relaxation (34 atoms, 24 k-points, 5 steps): 14 s on 16 vCPUs (AMD EPYC).", "r²SCAN single point with band energies (34 atoms, 24 k-points, bands at 49 k-points): 29 s on 16 vCPUs (AMD EPYC).", "r²SCAN single point with band energies (34 atoms, 24 k-points, bands at 8 k-points): 39 s on 4 vCPUs (AMD EPYC).", "Together these used 24 vCPU-minutes."]}}